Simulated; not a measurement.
{"series": "CH2C(C)C(C)CH2* → 2 CH2CC*, on the clean faces of conductors", "what_changes": "the face", "about": "These values are gathered from the members' own records, and the series may have further members that aren't given here. A pair of members is compared in the methods that have both. The methods disagree on it if two put it in opposite orders, each by more than any stated margin, and it's otherwise too close to tell if one is within that margin. Signs are counted likewise. A percentage is null where the mean size is within the margin. Agreement between methods doesn't show that they're right.", "quantities": [{"quantity": "the reaction's energy, in eV", "methods_and_checks": ["Plane-wave PAW DFT. rev-vdW-DF2 made the structures and vibrations, from starts that learned potentials proposed, and r²SCAN+rVV10, optB88-vdW and RPBE are single points on those structures. optB88-vdW is close kin to rev-vdW-DF2, so their agreement shows little, and RPBE has no dispersion, so it binds large fragments too weakly. A star marks what is adsorbed. Each fragment is alone in its cell on a clean face, where a film that grows is crowded and rough. Energies are electronic, with no zero-point energy unless they say so. Against 9 binding energies of H, O and small molecules on Ru, Rh and Ir, derived from measurements, the mean absolute error was 0.33 eV (29% of the mean size) in rev-vdW-DF2, 0.49 (43%) in r²SCAN+rVV10, 0.33 (29%) in optB88-vdW and 0.29 (25%) in RPBE. In rev-vdW-DF2, all of them were too strong. RPBE's error is mostly that of NH₃ and two alkanes, which it binds too weakly or not at all. In rev-vdW-DF2, 7 differences between them of over 0.2 eV (0.61 on average) were 25% off, and 100% had the right sign. So rev-vdW-DF2 missed our pass mark (0.2 eV and 25%, with differences under 50% off and 85% right in sign). Trends between faces are barely tested. No measured case had a halogen, a precursor or a large ligand, or was on Mo or a compound."], "members": [{"member": "Ru(10-15)", "rev-vdW-DF2": -0.51, "r²SCAN+rVV10": -0.59, "optB88-vdW": -0.54, "RPBE": -0.68}, {"member": "RuAl(110)", "rev-vdW-DF2": 0.53, "r²SCAN+rVV10": 0.52, "optB88-vdW": 0.47, "RPBE": 0.47}], "agreement": {"margin": 0.05, "all methods but RPBE": {"on_each_member's_sign": {"agree": 2, "disagree": 0}, "on_each_pair's_order": {"agree": 1, "disagree": 0}}, "all methods": {"on_each_member's_sign": {"agree": 2, "disagree": 0}, "on_each_pair's_order": {"agree": 1, "disagree": 0}}, "r²SCAN+rVV10 against rev-vdW-DF2": {"on_each_member's_sign": {"agree": 2, "disagree": 0}, "on_each_pair's_order": {"agree": 1, "disagree": 0}, "mean_difference": -0.045, "mean_absolute_difference_as_percent_of_the_mean_size": 8.7, "mean_absolute_difference_in_changes_between_members_as_percent_of_their_mean_size": 6.7}, "optB88-vdW against rev-vdW-DF2": {"on_each_member's_sign": {"agree": 2, "disagree": 0}, "on_each_pair's_order": {"agree": 1, "disagree": 0}, "mean_difference": -0.045, "mean_absolute_difference_as_percent_of_the_mean_size": 8.7, "mean_absolute_difference_in_changes_between_members_as_percent_of_their_mean_size": 2.9}, "RPBE against rev-vdW-DF2": {"on_each_member's_sign": {"agree": 2, "disagree": 0}, "on_each_pair's_order": {"agree": 1, "disagree": 0}, "mean_difference": -0.115, "mean_absolute_difference_as_percent_of_the_mean_size": 22.1, "mean_absolute_difference_in_changes_between_members_as_percent_of_their_mean_size": 10.6}}}, {"quantity": "the barrier, as the rise from the reactants to the highest of them, the top and the products, in eV", "methods_and_checks": ["Plane-wave PAW DFT. rev-vdW-DF2 made the structures and vibrations, from starts that learned potentials proposed, and r²SCAN+rVV10, optB88-vdW and RPBE are single points on those structures. optB88-vdW is close kin to rev-vdW-DF2, so their agreement shows little, and RPBE has no dispersion, so it binds large fragments too weakly. A star marks what is adsorbed. Each fragment is alone in its cell on a clean face, where a film that grows is crowded and rough. Energies are electronic, with no zero-point energy unless they say so. Against 15 barriers of small molecules on Ru, Rh, Ir and NiAl, derived from measurements (three are those of functionals that match molecular beams, one of them RPBE), the mean absolute error was 0.41 eV (46% of the mean size) in rev-vdW-DF2, 0.50 (55%) in r²SCAN+rVV10, 0.35 (39%) in optB88-vdW and 0.16 (18%) in RPBE. On average rev-vdW-DF2 put the 7 from the gas 0.56 eV (77%) too low, the 5 splittings on the surface 0.29 eV (31%) too low and the 3 recombinations 0.28 eV (22%) too high. In rev-vdW-DF2, 29 differences between them of over 0.2 eV (0.87 on average) were 58% off, and 86% had the right sign. So rev-vdW-DF2 missed our pass mark (0.2 eV and 25%, with differences under 50% off and 85% right in sign). RPBE met it. Trends between faces are barely tested. No measured case had a halogen, a precursor or a large ligand, or was on Mo or a silicide."], "members": [{"member": "Ru(10-15)", "rev-vdW-DF2": 0.89, "r²SCAN+rVV10": 0.98, "optB88-vdW": 0.87, "RPBE": 0.81}, {"member": "RuAl(110)", "rev-vdW-DF2": 1.01, "r²SCAN+rVV10": 1.03, "optB88-vdW": 0.95, "RPBE": 0.95}], "agreement": {"margin": 0.05, "all methods but RPBE": {"on_each_member's_sign": {"agree": 2, "disagree": 0}, "on_each_pair's_order": {"agree": 0, "disagree": 0, "too_close_to_tell": 1}}, "all methods": {"on_each_member's_sign": {"agree": 2, "disagree": 0}, "on_each_pair's_order": {"agree": 0, "disagree": 0, "too_close_to_tell": 1}}, "r²SCAN+rVV10 against rev-vdW-DF2": {"on_each_member's_sign": {"agree": 2, "disagree": 0}, "on_each_pair's_order": {"agree": 0, "disagree": 0, "too_close_to_tell": 1}, "mean_difference": 0.055, "mean_absolute_difference_as_percent_of_the_mean_size": 5.8, "mean_absolute_difference_in_changes_between_members_as_percent_of_their_mean_size": 58.3}, "optB88-vdW against rev-vdW-DF2": {"on_each_member's_sign": {"agree": 2, "disagree": 0}, "on_each_pair's_order": {"agree": 1, "disagree": 0}, "mean_difference": -0.04, "mean_absolute_difference_as_percent_of_the_mean_size": 4.2, "mean_absolute_difference_in_changes_between_members_as_percent_of_their_mean_size": 33.3}, "RPBE against rev-vdW-DF2": {"on_each_member's_sign": {"agree": 2, "disagree": 0}, "on_each_pair's_order": {"agree": 1, "disagree": 0}, "mean_difference": -0.07, "mean_absolute_difference_as_percent_of_the_mean_size": 7.4, "mean_absolute_difference_in_changes_between_members_as_percent_of_their_mean_size": 16.7}}}]}